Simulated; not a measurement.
{"material": "amorphous Ta₀.₆Hf₀.₄O₂.₃ on monolayer MoS₂", "family": "amorphous insulators on monolayer channels", "design": {"channel": "MoS2", "host": "Ta", "guest": "Hf", "share": 0.4, "nitrogen": 0}, "what": "one cell of amorphous Ta₀.₆Hf₀.₄O₂.₃", "formula": "Hf12Ta18O69", "method": "Quenched from the melt with the learned potential PET-MAD, which also gave the vibrations, and relaxed with its cell in r²SCAN (our DFT code). The gap with vibrations is from one snapshot, so its difference from the gap at rest is noisy. A gap is at Γ. It passes over one filled level for every 20 anions, and up to as many empty ones that are spread over fewer than ten atoms. The optical permittivity is from r²SCAN in VASP.", "check_against_measurements": {"summary": "This method failed its check, against 20 barriers for holes by photoemission on MoS₂ and WS₂ of one or more layers. A change of insulator was 1.31 eV off (root mean square), where 0.5 was allowed and predicting no change gives 1.28. The values were 1.0 eV off, and the worst, one each of TiO₂ and ZnO, 2.5 eV. Three changes of channel on silica were 0.95 eV off, against 0.57. Six conduction edges by internal photoemission were from 0.4 eV too low to 1.4 eV too high. These figures are from before hydrogen was tethered to the anions in the melt. The channel's gap, which the barrier for electrons subtracts, is unchecked, as are the density, the permittivity and the bonds.", "properties": {}}, "caveats": ["By our own rule, a cell is partly crystallised if its cations' strongest Bragg peak is over half a perfect crystal's. Glassy ones have 0.15 to 0.4 of it, and some lie between.", "The hybrid's gaps of these glasses can miss those of real films by about 2 eV either way. Silica's is 9.9 eV against a measured 8.9 (Afanas'ev and Stesmans, 2000)."], "quench_ps": 13.8, "partly_crystallised": false, "density_g_cm3": 7.784, "optical_permittivity_zz": 4.026, "gap_ev": {"r2scan": 4.01, "hse06": 5.073, "dielectric_dependent_pbe0": 5.827, "dielectric_dependent_pbe0_with_vibrations": 5.684}, "cations": {"Hf": {"anions_around": 6.417, "median_bond_angstrom": 2.116}, "Ta": {"anions_around": 5.667, "median_bond_angstrom": 1.953}}, "largest_force_left_ev_angstrom": 0.05, "structure_from_learned_potential": {"lattice_angstrom": [[11.145, 0.0, 0.0], [0.0, 11.145, 0.0], [0.0, 0.0, 11.145]], "sites_fractional": [["O", 0.6373, 0.4577, 0.9626], ["Ta", 0.8844, 0.4727, 0.105], ["O", 0.8721, 0.1864, 0.3963], ["O", 0.1319, 0.6095, 0.488], ["Ta", 0.112, 0.0228, 0.2294], ["O", 0.7739, 0.3179, 0.6842], ["O", 0.0642, 0.1361, 0.1198], ["Ta", 0.8701, 0.3768, 0.5291], ["O", 0.5073, 0.9356, 0.4206], ["O", 0.9848, 0.1821, 0.8656], ["Hf", 0.9074, 0.8821, 0.8845], ["O", 0.0604, 0.8124, 0.9346], ["O", 0.8532, 0.722, 0.7969], ["O", 0.0584, 0.708, 0.6906], ["O", 0.5071, 0.5417, 0.182], ["Hf", 0.7191, 0.635, 0.6658], ["Hf", 0.7244, 0.9534, 0.1055], ["Ta", 0.727, 0.362, 0.8573], ["O", 0.1102, 0.0971, 0.3843], ["Ta", 0.3133, 0.154, 0.5795], ["O", 0.6758, 0.6532, 0.3703], ["O", 0.3086, 0.9896, 0.5656], ["O", 0.368, 0.1752, 0.4048], ["Hf", 0.546, 0.136, 0.9033], ["O", 0.0588, 0.4183, 0.7694], ["O", 0.7612, 0.7841, 0.5703], ["O", 0.7321, 0.2094, 0.9405], ["O", 0.3598, 0.5306, 0.7371], ["O", 0.8671, 0.5306, 0.5984], ["O", 0.4008, 0.3365, 0.2371], ["O", 0.2056, 0.1744, 0.7189], ["O", 0.7159, 0.3399, 0.4608], ["Hf", 0.9005, 0.1885, 0.0369], ["O", 0.5523, 0.0077, 0.1763], ["O", 0.5652, 0.9041, 0.6722], ["O", 0.3583, 0.5261, 0.4524], ["O", 0.0324, 0.5292, 0.1609], ["O", 0.5808, 0.283, 0.7877], ["O", 0.7953, 0.9536, 0.4357], ["O", 0.2908, 0.7695, 0.6461], ["Ta", 0.147, 0.7626, 0.5604], ["Hf", 0.6015, 0.6856, 0.207], ["Hf", 0.9881, 0.5867, 0.8003], ["O", 0.4826, 0.3639, 0.5184], ["O", 0.4367, 0.0081, 0.8541], ["O", 0.0497, 0.8859, 0.4987], ["Ta", 0.3242, 0.6003, 0.9067], ["O", 0.7801, 0.949, 0.7697], ["Ta", 0.3263, 0.365, 0.3931], ["Ta", 0.0612, 0.2563, 0.7401], ["O", 0.758, 0.5799, 0.1303], ["O", 0.9027, 0.0389, 0.6088], ["O", 0.6682, 0.1212, 0.5872], ["O", 0.6497, 0.3459, 0.1909], ["O", 0.2844, 0.7971, 0.4199], ["O", 0.1437, 0.8618, 0.158], ["O", 0.6111, 0.4796, 0.6519], ["Ta", 0.4509, 0.5297, 0.597], ["Hf", 0.1037, 0.6937, 0.0593], ["O", 0.8813, 0.3203, 0.1833], ["O", 0.2404, 0.3068, 0.5299], ["O", 0.5212, 0.6813, 0.5777], ["Hf", 0.4283, 0.8498, 0.5626], ["O", 0.6341, 0.9828, 0.9542], ["O", 0.1518, 0.5903, 0.9015], ["O", 0.282, 0.6887, 0.0565], ["O", 0.951, 0.4332, 0.3936], ["Hf", 0.5338, 0.8558, 0.8614], ["O", 0.8133, 0.8064, 0.0114], ["O", 0.7983, 0.5189, 0.8107], ["O", 0.878, 0.0135, 0.0069], ["O", 0.3935, 0.4705, 0.9856], ["O", 0.727, 0.8294, 0.2336], ["O", 0.7743, 0.1188, 0.1751], ["Ta", 0.4653, 0.0482, 0.3095], ["O", 0.1805, 0.6609, 0.2541], ["Ta", 0.7343, 0.2389, 0.2923], ["O", 0.9633, 0.9621, 0.28], ["Ta", 0.0697, 0.5527, 0.3425], ["O", 0.8825, 0.3711, 0.9644], ["O", 0.9344, 0.6, 0.9795], ["O", 0.4489, 0.7766, 0.2349], ["O", 0.1842, 0.4179, 0.3238], ["O", 0.3983, 0.7422, 0.8629], ["Ta", 0.7377, 0.9644, 0.6114], ["Ta", 0.4983, 0.3904, 0.1097], ["Ta", 0.2878, 0.7956, 0.2527], ["Hf", 0.804, 0.7698, 0.385], ["O", 0.6284, 0.6985, 0.8047], ["Hf", 0.7373, 0.653, 0.9467], ["O", 0.4592, 0.1792, 0.6465], ["O", 0.5977, 0.7483, 0.0272], ["O", 0.9459, 0.6741, 0.3403], ["O", 0.4806, 0.2352, 0.0268], ["O", 0.9875, 0.2656, 0.5897], ["Ta", 0.6075, 0.279, 0.6102], ["O", 0.5987, 0.1608, 0.3461], ["Ta", 0.9529, 0.0399, 0.4466], ["O", 0.3002, 0.9848, 0.2556]]}, "structure_after_r2scan": {"lattice_angstrom": [[11.311, 0.2, 0.045], [0.2, 11.065, 0.041], [0.045, 0.041, 11.089]], "sites_fractional": [["O", 0.6397, 0.4578, 0.9634], ["Ta", 0.8881, 0.4719, 0.1102], ["O", 0.8688, 0.1911, 0.4033], ["O", 0.1351, 0.608, 0.4888], ["Ta", 0.1136, 0.027, 0.2305], ["O", 0.7767, 0.3149, 0.6808], ["O", 0.0626, 0.1389, 0.1185], ["Ta", 0.8681, 0.3653, 0.5205], ["O", 0.507, 0.9299, 0.4186], ["O", 0.9866, 0.1811, 0.8645], ["Hf", 0.9072, 0.8828, 0.879], ["O", 0.0549, 0.8054, 0.9364], ["O", 0.857, 0.7204, 0.7931], ["O", 0.0643, 0.7053, 0.6936], ["O", 0.5122, 0.5421, 0.1739], ["Hf", 0.721, 0.6296, 0.6619], ["Hf", 0.7178, 0.9563, 0.0953], ["Ta", 0.7328, 0.3622, 0.8597], ["O", 0.1055, 0.1012, 0.3851], ["Ta", 0.3271, 0.1656, 0.5933], ["O", 0.6742, 0.6549, 0.368], ["O", 0.3153, 0.0032, 0.5694], ["O", 0.3739, 0.1776, 0.4111], ["Hf", 0.5278, 0.1358, 0.8815], ["O", 0.0562, 0.4182, 0.7664], ["O", 0.7538, 0.7826, 0.5668], ["O", 0.7403, 0.2123, 0.9424], ["O", 0.3561, 0.5328, 0.7324], ["O", 0.8555, 0.5229, 0.5842], ["O", 0.4041, 0.3357, 0.2346], ["O", 0.213, 0.1781, 0.7261], ["O", 0.7106, 0.3405, 0.4586], ["Hf", 0.8992, 0.1869, 0.0377], ["O", 0.5485, 0.0076, 0.1739], ["O", 0.56, 0.9071, 0.675], ["O", 0.3677, 0.5257, 0.4439], ["O", 0.0345, 0.5272, 0.1646], ["O", 0.5883, 0.2966, 0.7897], ["O", 0.7993, 0.9538, 0.4344], ["O", 0.2887, 0.7795, 0.6497], ["Ta", 0.1508, 0.762, 0.5631], ["Hf", 0.6004, 0.6861, 0.2054], ["Hf", 0.9933, 0.5879, 0.808], ["O", 0.4776, 0.3548, 0.5315], ["O", 0.422, 0.0022, 0.8631], ["O", 0.055, 0.8911, 0.5068], ["Ta", 0.3224, 0.6007, 0.9046], ["O", 0.7737, 0.9459, 0.7686], ["Ta", 0.3292, 0.3657, 0.3922], ["Ta", 0.0635, 0.2552, 0.7402], ["O", 0.7576, 0.5791, 0.1298], ["O", 0.8958, 0.0338, 0.61], ["O", 0.6637, 0.1203, 0.5855], ["O", 0.6451, 0.3372, 0.1893], ["O", 0.2813, 0.7974, 0.4207], ["O", 0.1457, 0.8643, 0.1581], ["O", 0.6103, 0.483, 0.6449], ["Ta", 0.4504, 0.5318, 0.5946], ["Hf", 0.1048, 0.6903, 0.0645], ["O", 0.8735, 0.3185, 0.1875], ["O", 0.246, 0.3134, 0.5355], ["O", 0.5139, 0.6846, 0.5753], ["Hf", 0.4278, 0.855, 0.5668], ["O", 0.6278, 0.9935, 0.9431], ["O", 0.1521, 0.5837, 0.9078], ["O", 0.2798, 0.6893, 0.055], ["O", 0.9573, 0.4299, 0.3923], ["Hf", 0.5306, 0.8539, 0.8657], ["O", 0.8082, 0.8101, 0.0026], ["O", 0.8031, 0.5178, 0.8089], ["O", 0.8758, 0.0125, 0.0032], ["O", 0.3955, 0.4713, 0.9816], ["O", 0.7258, 0.8309, 0.2271], ["O", 0.7745, 0.1124, 0.1773], ["Ta", 0.4631, 0.0471, 0.3094], ["O", 0.1787, 0.661, 0.2553], ["Ta", 0.7293, 0.2323, 0.2938], ["O", 0.9688, 0.9642, 0.283], ["Ta", 0.0703, 0.5519, 0.3457], ["O", 0.889, 0.3728, 0.9687], ["O", 0.9332, 0.6005, 0.9836], ["O", 0.4452, 0.775, 0.2326], ["O", 0.1882, 0.4165, 0.324], ["O", 0.4027, 0.737, 0.8617], ["Ta", 0.736, 0.9608, 0.6099], ["Ta", 0.5009, 0.3887, 0.1052], ["Ta", 0.2854, 0.7946, 0.2527], ["Hf", 0.7986, 0.771, 0.3799], ["O", 0.6336, 0.6997, 0.8035], ["Hf", 0.7414, 0.6545, 0.9441], ["O", 0.4662, 0.1752, 0.6807], ["O", 0.5994, 0.7571, 0.0263], ["O", 0.9442, 0.6752, 0.3426], ["O", 0.4812, 0.2382, 0.0139], ["O", 0.9903, 0.2571, 0.5897], ["Ta", 0.6123, 0.281, 0.6154], ["O", 0.5974, 0.1532, 0.346], ["Ta", 0.9547, 0.0387, 0.4484], ["O", 0.2992, 0.9867, 0.257]]}, "run_times": ["r²SCAN and HSE06 on the channel in our DFT code, 2 runs (3 to 12 atoms): 8 to 30 s each on 16 vCPUs (AMD EPYC, Intel Xeon).", "melt, quench and vibrations of the glass with PET-MAD, 6 runs (99 atoms): 2,014 to 2,420 s each on 4 vCPUs (AMD EPYC).", "r²SCAN relaxation of the glass in our DFT code, 6 runs (99 atoms): 110 to 450 s each on 16 vCPUs (AMD EPYC, Intel Xeon).", "levels of the glass in our DFT code, once with HSE06 and twice with dielectric-dependent PBE0, 6 runs (99 atoms): 310 to 580 s each on 16 vCPUs (AMD EPYC, Intel Xeon).", "melt and quench of the film with PET-MAD, 16 runs (121 atoms): 1,759 to 2,041 s each on 4 vCPUs (AMD EPYC).", "relaxation of the sheet on the film with PET-MAD and D3, 16 runs (157 atoms): 407 to 778 s each on 4 vCPUs (AMD EPYC, Intel Xeon).", "r²SCAN+rVV10 relaxation of the stack in our DFT code, 16 runs (157 atoms): 81 to 252 s each on 16 vCPUs (AMD EPYC, Intel Xeon)."]}